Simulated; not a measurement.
{"formula": "Sc3MgO", "space_group": "Pm-3m", "property": "phonon spectrum", "method": {"name": "harmonic phonons by finite displacements in r²SCAN", "program": "The DFT code for the forces and phonopy 4.13 for the interpolation, with our own scripts for the force constants and sums", "known_error": "In our tests on crystals that r²SCAN makes metals without moments, the entropy at 298 K was typically 2% from the measured one and at worst 13% too low (13 crystals), the highest optical frequency at Γ, without any longitudinal shift, typically 4% and at worst 14% (14), and the zone's boundary wasn't tested."}, "notes": ["The force constants are from frozen waves at 6 distinct wavevectors, on a superlattice that is at least 15 Å across.", "The electrons are smeared by 0.15 eV, which weakens any anomaly that comes from the Fermi surface.", "The sums over the modes are given whether or not the crystal survives to each temperature, and leave out anharmonicity, thermal expansion and the electrons' part.", "The k-points can move a metal's low modes far: in our tests a denser mesh raised one by half in one metal, and made a large imaginary one real in another.", "An instability that the Fermi surface causes between the calculated wavevectors could be missed, as could a weak one to a uniform strain.", "The Debye temperature is that of a Debye spectrum with the same mean frequency, and can lie far from the usual one, which rests on the sound waves.", "The dispersion's lines are in the reciprocal axes of the conventional cell, and run from Γ up to the wave that doubles the primitive cell. A point with * is interpolated, which is least sure for the lowest branches, and can make a real mode imaginary."], "values": {"has_imaginary_modes": false, "highest_frequency_cm-1": 411, "optical_frequencies_at_gamma_cm-1": [208, 208, 208, 254, 254, 254, 270, 270, 270, 411, 411, 411], "frequencies_at_zone_boundary_cm-1": {"R": [97, 97, 97, 190, 190, 190, 213, 213, 283, 283, 283, 305, 337, 337, 337], "M": [118, 156, 156, 172, 178, 178, 208, 210, 251, 267, 267, 285, 363, 363, 389], "X": [155, 155, 169, 169, 177, 188, 235, 235, 239, 262, 262, 264, 385, 397, 397]}, "dispersion_cm-1": {"(ζ, 0, 0)": {"ζ = 0": [0, 0, 0, 208, 208, 208, 254, 254, 254, 270, 270, 270, 411, 411, 411], "ζ = 1/8*": [46, 46, 66, 204, 207, 207, 251, 251, 255, 269, 269, 270, 408, 409, 409], "ζ = 1/4*": [89, 89, 123, 194, 201, 201, 244, 244, 257, 265, 265, 266, 400, 403, 403], "ζ = 3/8*": [128, 128, 167, 182, 187, 187, 238, 238, 249, 263, 263, 264, 390, 399, 399], "ζ = 1/2": [155, 155, 169, 169, 177, 188, 235, 235, 239, 262, 262, 264, 385, 397, 397]}, "(ζ, ζ, 0)": {"ζ = 0": [0, 0, 0, 208, 208, 208, 254, 254, 254, 270, 270, 270, 411, 411, 411], "ζ = 1/8*": [51, 63, 99, 200, 205, 206, 247, 248, 258, 267, 268, 268, 405, 406, 406], "ζ = 1/4": [94, 116, 173, 177, 194, 199, 228, 231, 260, 261, 266, 267, 389, 391, 397], "ζ = 3/8*": [119, 152, 153, 169, 185, 199, 210, 216, 254, 262, 267, 276, 371, 372, 391], "ζ = 1/2": [118, 156, 156, 172, 178, 178, 208, 210, 251, 267, 267, 285, 363, 363, 389]}, "(ζ, ζ, ζ)": {"ζ = 0": [0, 0, 0, 208, 208, 208, 254, 254, 254, 270, 270, 270, 411, 411, 411], "ζ = 1/8*": [67, 67, 120, 198, 203, 203, 244, 244, 259, 267, 268, 268, 403, 403, 403], "ζ = 1/4*": [118, 118, 166, 184, 184, 196, 222, 222, 253, 269, 269, 271, 380, 380, 384], "ζ = 3/8*": [118, 118, 122, 183, 183, 194, 210, 210, 273, 277, 277, 287, 351, 351, 358], "ζ = 1/2": [97, 97, 97, 190, 190, 190, 213, 213, 283, 283, 283, 305, 337, 337, 337]}}, "density_of_states": {"bin_width_cm-1": 25, "percent_of_modes": [0, 0, 1, 1, 6, 6, 9, 14, 12, 5, 23, 3, 0, 1, 6, 11, 2]}, "mean_frequency_cm-1": 240, "mean_frequency_by_element_cm-1": {"Sc": 199, "Mg": 248, "O": 355}, "debye_temperature_of_the_mean_frequency_K": 461, "widest_gap_cm-1": 32, "branch_groups": [{"branches": 12, "range_cm-1": [0, 305], "kinetic_energy_percent": {"Sc": 72, "Mg": 25}}, {"branches": 3, "range_cm-1": [337, 411], "kinetic_energy_percent": {"O": 86, "Sc": 12}}], "zero_point_energy_meV_per_atom": 44.7, "vibrational_free_energy_meV_per_atom": {"50 K": 45, "100 K": 43, "200 K": 32, "298 K": 11, "600 K": -94, "1000 K": -291}, "vibrational_entropy_J_per_K_mol_atoms": {"50 K": 0.9, "100 K": 5.4, "200 K": 16.1, "298 K": 24.5, "600 K": 40.8, "1000 K": 53.3}, "isochoric_heat_capacity_J_per_K_mol_atoms": {"50 K": 2.9, "100 K": 10.9, "200 K": 19.3, "298 K": 22.1, "600 K": 24.2, "1000 K": 24.7}, "isochoric_specific_heat_at_298_K_J_per_g_K": 0.631, "mean_on_site_force_constant_N_per_m": {"Sc": 116, "Mg": 91, "O": 123}, "rms_displacement_along_one_axis_at_298_K_Å": {"Sc": 0.078, "Mg": 0.082, "O": 0.078}, "rms_displacement_along_one_axis_at_0_K_Å": {"Sc": 0.046, "Mg": 0.054, "O": 0.057}}, "structure": {"cell": {"a": 4.479}, "sites": [["Sc", "3c", 0, 0.5, 0.5], ["Mg", "1a", 0, 0, 0], ["O", "1b", 0.5, 0.5, 0.5]], "relaxed_in": "r²SCAN", "starting_structure": "a calculated one, made by putting other elements into a structure from the Materials Project or the Crystallography Open Database and relaxing it with the learned potential PET-OMat"}, "ground_state": {"method": "r²SCAN", "program": "dft", "energy_above_hull_meV_per_atom": 0, "magnetic_order": "none"}, "notes_on_the_results": {"notes": ["The zone's boundary is listed only where a wave doubles the cell. The softest mode there has 100% of its kinetic energy on Sc. Sc moves furthest."]}, "run_times": {"this_property": ["r²SCAN single point (5 atoms, 1,024 k-points): 9 s on 4 vCPUs (Intel Xeon).", "r²SCAN single point, 15 runs: from 12 s (5 atoms, 1,024 k-points) to 2.1 min (20 atoms, 256 k-points) on 16 vCPUs, summing to 14 min.", "phonopy, phonon spectrum and thermal properties from given force constants (5 atoms): 1 s on 4 vCPUs (Intel Xeon).", "phonopy, phonon density of states from given force constants (5 atoms): 1 s on 4 vCPUs (Intel Xeon).", "phonopy, phonon dispersion from given force constants (5 atoms): 1 s on 4 vCPUs (Intel Xeon).", "Together these used 3.8 vCPU-hours."]}}